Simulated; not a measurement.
{"formula": "YPt6Sb", "space_group": "P4/mmm", "property": "relaxed structure and formation energy", "method": {"name": "r²SCAN", "program": "our DFT code", "known_error": "On alloys and other crystals with few anions or none in our tests, it missed measured formation enthalpies by 0.05 eV per atom and volumes by 1.5% on average. Its competing phases and elements may have used any of our builds. Put on one zero, their energies agreed within 0.13 meV per atom in nine of ten, but about one magnetic run in fifty ended in another state."}, "notes": ["A learned potential took the relaxation's first steps, and DFT finished it. No distortion of lower symmetry was looked for, except any that an order of spins or orbitals brings, so the crystal may be unstable against one.", "The values with spin–orbit coupling rest on a further run, with no atom moved. All the others leave it out. In our tests on six compounds, our DFT code and VASP differed by 0.01 eV per atom on average in the coupling's effect on the formation energy.", "The hull is built from a list of measured and predicted phases of these elements, in the same method. Most of those were relaxed by a learned potential and then loosely by DFT, which in a few left the potential's cell as it was.", "In our tests the cohesive energies of 22 transition metals missed by 0.4 eV per atom on average, and a compound carries its elements' errors in proportion.", "The states at the Fermi level are averaged over about 0.1 eV.", "A label such as Pt1 counts that element's sites, in the structure's order.", "The formation energy is relative to hcp Y (ferromagnetic in r²SCAN, unlike the real metal; the moments lower that metal by about 40 meV per Y atom), fcc Pt and rhombohedral Sb.", "Our list of phases has no other structure of this formula, so none was compared."], "structure": {"cell": {"a": 4.066, "c": 8.167}, "sites": [["Y", "1a", 0, 0, 0], ["Pt", "1c", 0.5, 0.5, 0], ["Pt", "1d", 0.5, 0.5, 0.5], ["Pt", "4i", 0, 0.5, 0.255], ["Sb", "1b", 0, 0, 0.5]], "relaxed_in": "r²SCAN", "before_relaxation": {"source": "a calculated one from the Alexandria database", "space_group": "P4/mmm", "cell": {"a": 4.103, "c": 8.214}, "sites": [["Y", "1a", 0, 0, 0], ["Pt", "1c", 0.5, 0.5, 0], ["Pt", "1d", 0.5, 0.5, 0.5], ["Pt", "4i", 0, 0.5, 0.2545], ["Sb", "1b", 0, 0, 0.5]]}}, "values": {"formation_energy_eV_per_atom": -0.618, "energy_above_hull_meV_per_atom": 67, "cohesive_energy_eV_per_atom": 5.71, "band_gap_eV": 0.0, "states_at_fermi_level_per_eV_per_atom": 0.36, "unenhanced_sommerfeld_coefficient_mJ_per_K2_per_mol_of_atoms": 0.86, "density_g_per_cm3": 16.98, "volume_Å3_per_atom": 16.88, "magnetic_order": "none", "formation_energy_with_spin_orbit_eV_per_atom": -0.573, "band_gap_with_spin_orbit_eV": 0.0, "states_at_fermi_level_with_spin_orbit_per_eV_per_atom": 0.33, "dimensions_of_bonding": 3, "is_polar": false, "nearest_neighbours_Å": {"Pt–Pt": 2.85, "Pt–Sb": 2.85, "Y–Pt": 2.88}, "neighbours": {"Y": "12 Pt (4 at 2.88 and 8 at 2.91 Å) [cuboctahedron]", "Pt1": "4 Y at 2.88 Å and 8 Pt at 2.91 Å [cuboctahedron]", "Pt2": "8 Pt at 2.85 Å and 4 Sb at 2.88 Å [cuboctahedron]", "Pt3": "8 Pt (2 at 2.85, 4 at 2.88 and 2 at 2.91 Å), 2 Sb at 2.85 Å and 2 Y at 2.91 Å [cuboctahedron]", "Sb": "12 Pt (8 at 2.85 and 4 at 2.88 Å) [cuboctahedron]"}, "lowest_mixture_of_other_formulas": [{"formula": "YPt5Sb", "space_group": "P4/mmm", "share_of_atoms": 0.525, "formation_energy_eV_per_atom": -0.78, "structure_is_by_analogy": true}, {"formula": "YPt5", "space_group": "P6/mmm", "share_of_atoms": 0.3, "formation_energy_eV_per_atom": -0.741, "structure_is_by_analogy": true}, {"formula": "Pt5Sb2", "space_group": "Cmcm", "share_of_atoms": 0.175, "formation_energy_eV_per_atom": -0.302, "structure_is_by_analogy": true}], "energy_above_that_mixture_meV_per_atom": 67}, "notes_on_the_results": {"notes": ["No lower state came from starting with parallel spins."]}, "run_times": {"relaxation_and_ground_state": ["The learned potential PET-MAD, first guess at the structure, which DFT may not use (8 atoms): 9 s on 4 vCPUs (Intel Xeon).", "Our DFT code, r²SCAN single point, 5 runs (8 atoms): from 7 s (216 k-points, light settings) to 12 s (216 k-points, spin-polarised, light settings) on 4 vCPUs (AMD EPYC), summing to 53 s.", "Our DFT code, r²SCAN relaxation (8 atoms, 294 k-points, 7 steps): 22 s on 4 vCPUs (AMD EPYC).", "Our DFT code, r²SCAN single point with band energies (8 atoms, 384 k-points, bands at 160 k-points): 20 s on 4 vCPUs (AMD EPYC).", "Our DFT code, r²SCAN single point with density of states (8 atoms, 128 k-points, 1,024-point k-mesh for the density of states): 16 s on 4 vCPUs (AMD EPYC).", "Our DFT code, r²SCAN+SOC single point with density of states (8 atoms, 128 k-points, 1,024-point k-mesh for the density of states): 15 s on 16 vCPUs (AMD EPYC).", "Together these used 12 vCPU-minutes."]}}